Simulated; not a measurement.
{"formula": "Ti4FeCo3", "space_group": "P4/mmm", "property": "electric field gradients and quadrupole couplings", "method": {"name": "r²SCAN", "program": "dft", "known_error": "In our tests on 74 crystals, none a known magnet or with a U, 83 quadrupole couplings lay typically 10% from the measured ones, but small ones can be far off, and in four salts with nearly degenerate d orbitals Fe's Mössbauer splittings were mostly 1.6 to 3 times too large."}, "notes": ["The gradients are for atoms at rest. Vzz is the tensor's principal value of largest size. A coupling is the size of eQVzz/h, for the isotope's tabulated quadrupole moment Q (Stone, IAEA, INDC(NDS)-0833, 2021). A site's number counts its element's sites in the structure's order.", "The gradients are those of the magnetic state, whose order, uneven filling of the orbitals or slight distortion can give a site a gradient or an asymmetry that the structure's symmetry forbids. Where it makes a site's atoms differ, the largest is given. An NQR line leaves out the hyperfine field of that order, which would split it.", "The remaining notes are on the crystal's structure and ground state.", "r²SCAN can give a metal moments that are too large, or that the real one lacks, and can choose the wrong order."], "caution": "Some of these results are doubtful; see the notes after them.", "values": {"sites": {"Ti": {"Vzz_1e21_V_per_m2": 0.35, "asymmetry": 0.86, "isotope": "49Ti", "quadrupole_coupling_size_MHz": 2.07, "highest_NQR_line_MHz": 0.408}, "Fe": {"Vzz_1e21_V_per_m2": -0.21, "asymmetry": 0.0}, "Co1": {"Vzz_1e21_V_per_m2": -0.76, "asymmetry": 0.0, "Vzz_axis": "along c", "isotope": "59Co", "quadrupole_coupling_size_MHz": 7.68, "highest_NQR_line_MHz": 1.65}, "Co2": {"Vzz_1e21_V_per_m2": 0.81, "asymmetry": 0.0, "Vzz_axis": "along c", "isotope": "59Co", "quadrupole_coupling_size_MHz": 8.2, "highest_NQR_line_MHz": 1.76}, "Co3": {"Vzz_1e21_V_per_m2": 0.23, "asymmetry": 0.0, "Vzz_axis": "along c", "isotope": "59Co", "quadrupole_coupling_size_MHz": 2.32, "highest_NQR_line_MHz": 0.498}}}, "structure": {"cell": {"a": 4.222, "c": 5.971}, "sites": [["Ti", "4i", 0, 0.5, 0.2481], ["Fe", "1a", 0, 0, 0], ["Co", "1b", 0, 0, 0.5], ["Co", "1c", 0.5, 0.5, 0], ["Co", "1d", 0.5, 0.5, 0.5]], "relaxed_in": "r²SCAN", "starting_structure": "a calculated one from the Alexandria database"}, "ground_state": {"method": "r²SCAN", "program": "dft", "energy_above_hull_meV_per_atom": 0, "magnetic_order": "ferromagnetic"}, "notes_on_the_results": {"notes": ["At Co1, a coarser mesh of k-points changes the gradient by 8%.", "At Co3, a coarser mesh of k-points changes the gradient by 23%.", "By Löwdin's projections, Co1's d orbitals hold 7.80 electrons, and dxy + dx²−y² − (dxz + dyz)/2 − dz² is −0.01, with z along the axis of Vzz; Co2's d orbitals hold 7.79 electrons, and dxy + dx²−y² − (dxz + dyz)/2 − dz² is +0.01, with z along the axis of Vzz; Co3's d orbitals hold 7.79 electrons, and dxy + dx²−y² − (dxz + dyz)/2 − dz² is +0.01, with z along the axis of Vzz. These counts move charge from anions to cations, so they compare only between sites with like neighbours, and to about 0.03 electron. A positive imbalance makes Vzz more positive, but uneven p orbitals, which aren't counted, often outweigh it.", "At Ti and Fe, a coarser mesh of k-points may change the gradient by up to a quarter, or by 0.04 × 10²¹ V/m² where it is small.", "Where the asymmetry is near 1, Vzz's sign and axis say little."]}, "run_times": {"this_property": ["r²SCAN single point with electric field gradients, 2 runs (8 atoms, spin-polarised): 42 s (1,694 k-points) and 68 s (3,600 k-points) on 16 vCPUs (AMD EPYC).", "r²SCAN single point (8 atoms, 810 k-points, spin-polarised): 79 s on 4 vCPUs (AMD EPYC).", "Together these used 35 vCPU-minutes."]}}